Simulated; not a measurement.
{"formula": "Hf2MoSb", "space_group": "P4/mmm", "property": "plasma frequency and Fermi velocity", "method": {"name": "r²SCAN", "program": "The DFT code and BoltzTraP2 26.3.1", "known_error": "In our tests on 28 metals, its plasma frequencies missed the measured ones by 13% in the median and were mostly too high, most of all in the magnets Fe and FeSn, at 1.7 and 2.6 times the measured."}, "notes": ["BoltzTraP2 interpolated the bands from 250 irreducible k-points. The sums over the Fermi surface are at 300 K, without spin–orbit coupling. The plasma frequency is Drude's, unscreened. All electrons are taken to have one mean free path λ, which isn't calculated. Correlations that make electrons heavier are left out.", "These are the figures of the magnetic order that is given, and can change much with that order."], "caution": "The crystal's structure or ground state is in some doubt; see the notes after the results.", "structure": {"cell": {"a": 3.598, "c": 6.122}, "sites": [["Hf", "2g", 0, 0, 0.2399], ["Mo", "1c", 0.5, 0.5, 0], ["Sb", "1d", 0.5, 0.5, 0.5]], "relaxed_in": "r²SCAN", "starting_structure": "a calculated one from the Alexandria database"}, "values": {"plasma_frequency_eV": 4.5, "rms_fermi_velocity_1e5_m_per_s": 5.34, "resistivity_times_mean_free_path_1e-16_ohm_m2": 14.1, "lowest_plasma_frequency_eV": 3.96, "highest_plasma_frequency_eV": 5.42, "resistivity_times_mean_free_path_along_best_axis_1e-16_ohm_m2": 10.6, "resistivity_times_mean_free_path_along_worst_axis_1e-16_ohm_m2": 16.9, "spin_polarisation_of_current_percent": 1}, "ground_state": {"method": "r²SCAN", "program": "dft", "energy_above_hull_meV_per_atom": 80, "magnetic_order": "ferromagnetic", "kind_of_order_is_decided_in_this_method": false}, "notes_on_the_results": {"notes": ["The plasma frequency is 3.96 eV in the ab plane and 5.42 along c, with a root mean square of 4.50.", "The resistivity times λ is 16.9 × 10⁻¹⁶ Ω m² in the ab plane and 10.6 along c, with a harmonic mean of 14.1.", "The mean plasma frequency is 3.19 eV for the majority spin and 3.17 eV for the minority spin, which add in squares. In these sums the two spins have 0.27 and 0.27 states per eV and atom, with root-mean-square velocities of 5.39 and 5.28 × 10⁵ m/s. With one relaxation time, the current's spin polarisation is 1%, in favour of the majority spin.", "The remaining notes are on the crystal's structure and ground state.", "The magnetic order is undecided, since the lowest states are too close to rank with confidence. DFT often gives a metal weak moments that the real one lacks, so this one's may not be real."]}, "run_times": {"this_property": ["r²SCAN single point with band energies, 3 runs (4 atoms, 2,700 k-points, spin-polarised): from 11 s (bands at 320 k-points) to 19 s (bands at 105 k-points) on 16 vCPUs (Intel Xeon), summing to 47 s.", "BoltzTraP2, band interpolation and Boltzmann transport, 2 runs (4 atoms, 6 bands): 8 s (105 irreducible k-points) and 9 s (250 irreducible k-points) on 4 vCPUs (AMD EPYC).", "Together these used 14 vCPU-minutes."]}}